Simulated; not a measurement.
{"formula": "Cs2BaP2O7", "space_group": "P2_1/c", "property": "electric field gradients and quadrupole couplings", "method": {"name": "r²SCAN", "program": "dft", "known_error": "In our tests on 74 crystals, 83 quadrupole couplings of various elements lay typically 10% from the measured ones, and within 25% four times in five, though small ones can be far off."}, "notes": ["The gradients are for atoms at rest. Vzz is the tensor's principal value of largest size. A coupling is the size of eQVzz/h, for the isotope's tabulated quadrupole moment Q (Stone, IAEA, INDC(NDS)-0833, 2021). A site's number counts its element's sites in the structure's order.", "The remaining notes are on the crystal's structure and ground state.", "The gap in r²SCAN is typically 20 to 30% too narrow, by our tests."], "caution": "Some of these results are doubtful; see the notes after them.", "values": {"sites": {"Cs1": {"Vzz_1e21_V_per_m2": 6.47, "asymmetry": 0.87, "isotope": "133Cs", "quadrupole_coupling_size_MHz": 0.536, "highest_NQR_line_MHz": 0.106}, "Cs2": {"Vzz_1e21_V_per_m2": -6.43, "asymmetry": 0.96, "isotope": "133Cs", "quadrupole_coupling_size_MHz": 0.533, "highest_NQR_line_MHz": 0.103}, "Ba": {"Vzz_1e21_V_per_m2": 4.36, "asymmetry": 0.49, "isotope": "137Ba", "quadrupole_coupling_size_MHz": 24.9, "highest_NQR_line_MHz": 13.0}, "P1": {"Vzz_1e21_V_per_m2": 6.4, "asymmetry": 0.03}, "P2": {"Vzz_1e21_V_per_m2": 6.57, "asymmetry": 0.03}, "O1": {"Vzz_1e21_V_per_m2": 7.98, "asymmetry": 0.1, "Vzz_axis": "towards a neighbouring P", "isotope": "17O", "quadrupole_coupling_size_MHz": 4.94, "highest_NQR_line_MHz": 1.48}, "O2": {"Vzz_1e21_V_per_m2": 12.4, "asymmetry": 0.51, "Vzz_axis": "at 24° to its shortest bond (to P)", "isotope": "17O", "quadrupole_coupling_size_MHz": 7.7, "highest_NQR_line_MHz": 2.21}, "O3": {"Vzz_1e21_V_per_m2": 7.96, "asymmetry": 0.11, "Vzz_axis": "towards a neighbouring P", "isotope": "17O", "quadrupole_coupling_size_MHz": 4.93, "highest_NQR_line_MHz": 1.48}, "O4": {"Vzz_1e21_V_per_m2": 8.22, "asymmetry": 0.18, "Vzz_axis": "towards a neighbouring P", "isotope": "17O", "quadrupole_coupling_size_MHz": 5.09, "highest_NQR_line_MHz": 1.52}, "O5": {"Vzz_1e21_V_per_m2": 8.15, "asymmetry": 0.13, "Vzz_axis": "towards a neighbouring P", "isotope": "17O", "quadrupole_coupling_size_MHz": 5.05, "highest_NQR_line_MHz": 1.51}, "O6": {"Vzz_1e21_V_per_m2": 7.98, "asymmetry": 0.11, "Vzz_axis": "towards a neighbouring P", "isotope": "17O", "quadrupole_coupling_size_MHz": 4.94, "highest_NQR_line_MHz": 1.48}, "O7": {"Vzz_1e21_V_per_m2": 8.19, "asymmetry": 0.17, "Vzz_axis": "along a (towards a neighbouring P)", "isotope": "17O", "quadrupole_coupling_size_MHz": 5.07, "highest_NQR_line_MHz": 1.51}}}, "structure": {"cell": {"a": 10.812, "b": 6.219, "c": 15.263, "beta": 118.6}, "sites": [["Cs", "4e", 0.0142, 0.2386, 0.146], ["Cs", "4e", 0.4625, 0.2227, 0.3233], ["Ba", "4e", 0.264, 0.2403, 0.5104], ["P", "4e", 0.1753, 0.7448, 0.1405], ["P", "4e", 0.3198, 0.7211, 0.3634], ["O", "4e", 0.0153, 0.7337, 0.0808], ["O", "4e", 0.2023, 0.6941, 0.7529], ["O", "4e", 0.2373, 0.5665, 0.6112], ["O", "4e", 0.2468, 0.5313, 0.1452], ["O", "4e", 0.2689, 0.4998, 0.3751], ["O", "4e", 0.3099, 0.6098, 0.9317], ["O", "4e", 0.4614, 0.7166, 0.3648]], "relaxed_in": "r²SCAN", "starting_structure": "a measured one from the Crystallography Open Database"}, "ground_state": {"method": "r²SCAN", "program": "dft", "energy_above_hull_meV_per_atom": 0, "magnetic_order": "none"}, "notes_on_the_results": {"notes": ["By Löwdin's projections, O2's p orbital along the axis of Vzz holds 1.48 electrons, and the two across it 1.79 each on average; O4's p orbital along the axis of Vzz holds 1.55 electrons, and the two across it 1.76 each on average; O7's p orbital along the axis of Vzz holds 1.55 electrons, and the two across it 1.76 each on average. These counts move charge from anions to cations, so they compare only between sites with like neighbours, and to about 0.03 electron. In our tests such counts followed large changes of a gradient, but not always those of about 10%.", "Where the asymmetry is near 1, Vzz's sign and axis say little."]}, "run_times": {"this_property": ["r²SCAN single point with electric field gradients (48 atoms, 50 k-points): 32 s on 16 vCPUs (AMD EPYC).", "r²SCAN single point (48 atoms, 50 k-points): 72 s on 16 vCPUs (Intel Xeon).", "Together these used 28 vCPU-minutes."]}}